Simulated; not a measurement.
{"formula": "Eu(OH)2Br", "space_group": "P2_1/m", "property": "magnetic ground state among collinear orders", "method": {"name": "r²SCAN+rVV10", "program": "dft", "known_error": "On compounds whose moments are Eu's in our tests, it told rightly whether a magnet has a net moment or is an antiferromagnet in 40 of 65, gave a net moment to 25 of the 51 antiferromagnets, and gave moments to all 6 that have no magnetic order. Its competing phases and elements may have used any of our builds. Put on one zero, their energies agreed within 0.13 meV per atom in nine of ten, but about one magnetic run in fifty ended in another state."}, "notes": ["The moments are spins alone, and a site's is that within a sphere whose radius is about 0.4 of its atom's shortest bond.", "The polarisation is averaged over about 0.1 eV.", "r²SCAN can make the volume of a compound of divalent Eu 5% too small. It also binds trivalent Eu too weakly, by about 0.6 eV for each Eu atom beyond its usual error, in our test against measurement."], "caution": "Some of these results are doubtful; see the notes after them.", "values": {"magnetic_order": "ferromagnetic", "kind_of_order_is_decided_in_this_method": false, "net_moment_μB_per_formula_unit": 6.01, "magnetisation_T": 0.91, "site_moments_μB": {"Eu": 6.02, "Br": -0.05}, "list_of_orders": [{"order": "spins opposed in none of the Eu–Eu pairs at 3.84 Å, none at 3.89 Å, all at 4.00 Å and all at 5.36 Å", "energy_meV_per_magnetic_atom": -0.4}, {"order": "parallel spins", "energy_meV_per_magnetic_atom": 0}, {"order": "spins opposed in none of the Eu–Eu pairs at 3.84 Å, none at 3.89 Å, all at 4.00 Å and none at 5.36 Å", "energy_meV_per_magnetic_atom": 0.1}, {"order": "spins opposed in none of the Eu–Eu pairs at 3.84 Å, all at 3.89 Å, all at 4.00 Å and all at 5.36 Å", "energy_meV_per_magnetic_atom": 0.9}, {"order": "spins opposed in all of the Eu–Eu pairs at 3.84 Å, half at 3.89 Å, half at 4.00 Å and half at 5.36 Å", "energy_meV_per_magnetic_atom": 4.9}]}, "structure": {"cell": {"a": 6.14, "b": 3.837, "c": 7.041, "beta": 111.48}, "sites": [["Eu", "2e", 0.1943, 0.25, 0.3803], ["O", "2e", 0.0713, 0.25, 0.6615], ["O", "2e", 0.606, 0.25, 0.4256], ["H", "2e", 0.1902, 0.25, 0.7975], ["H", "2e", 0.6153, 0.25, 0.2913], ["Br", "2e", 0.7302, 0.25, 0.9373]], "relaxed_in": "r²SCAN+rVV10", "starting_structure": "a calculated one, made by putting other elements into a structure from the Materials Project or the Crystallography Open Database and relaxing it with the learned potential PET-OMat"}, "ground_state": {"method": "r²SCAN+rVV10", "program": "dft", "energy_above_hull_meV_per_atom": 0}, "notes_on_the_results": {"notes": ["By their coarse meshes of k-points, the list's energies can be several meV off.", "The crystal's strongest bonds, judged by their lengths, formed layers before its relaxation, and now form a three-dimensional network.", "Its Eu has a moment of about 6 μB, which marks it as trivalent, or nearly so. The real trivalent ion has no moment in its ground state, since its orbital moment, which is left out here, cancels its spin. r²SCAN+rVV10 also puts its one empty majority-spin 4f level at or just above the Fermi level, which closes any real gap or makes it far too narrow.", "The magnetic order is undecided, since the lowest states are too close to rank with confidence. One of them has opposed spins and no net moment, and the values are for another.", "No state is clearly lower than this one, of those found from 18 collinear starts. The list's distances and energies, per Eu, are from rougher runs with fewer k-points, on the structure relaxed from parallel spins. With the full k-points, and relaxed only where that promised a gain, the best other state lies 0.3 meV per Eu lower. That is so slight that parallel spins are shown by convention. The list leaves out further states, from +1.3 up.", "The minority spin has a gap of 4.04 eV, with the Fermi level within 0.05 eV of its lower edge. r²SCAN puts europium's filled 4f states too high, which often closes a gap, and then makes its magnetic order and spin polarisation unreliable. In that functional the crystal's electrons nearly fill whole bands, so the real one may well be a semiconductor.", "r²SCAN+rVV10 can choose the wrong magnetic order in a metal."]}}